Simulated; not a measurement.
{"material": "P-6m2 TaN(10-10) on I4/mmm MoSi₂(001)", "family": "joints between two conductors", "design": {"substrate": "MoSi2", "film": "TaN P-6m2", "fit": 1}, "method": "One abrupt interface between two stoichiometric slabs in vacuum, at 0 K, with the film strained to the substrate. Indices are on the axes of each space group's standard setting. Each crystal was relaxed beforehand in r²SCAN+rVV10 in VASP. The learned potential PET-MAD ranked its faces and endings, and with D3 chose the arrangement, and but for magnetic metals and some other magnets set the film's thinning and inner displacements and each slab's far face, which DFT holds as they are. r²SCAN+rVV10 in our DFT code (PAW, 480 eV, dipole correction) relaxed up to 6 Å on each side of the interface, and the same atoms of each slab alone, for up to three pairs of endings. The values are those of the pair with the highest work of separation less the cost of its two cuts, which is the potential's less what the bare slabs gain in DFT.", "check_against_measurements": {"summary": "The works were compared with published values for 30 pairs. The 6 pairs of solid elements, whose values rest on estimated surface energies, were 0.27 J/m² off (root mean square), but the 24 of a metal on a carbide, nitride or boride, mostly measured as liquid drops and then raised by 28% (the median by which the solid metals' calculated surface energies exceed their liquids' measured surface tensions), were 1.3 J/m² too high on average, and their differences hardly beat predicting none (1.15 against 1.26 J/m²). The work functions of 41 faces, nearly all of elements, were 0.31 eV off, and 0.11 eV too low on average. Works between other compounds, and the distance, are unchecked. About a fifth of the library was added after this comparison: most of its magnets, ordered alloys and semimetals, every crystal of over 24 atoms, and those with Pr, Nd or a noble gas.", "properties": {"work of separation": {"bar": "missed, with an error in a change of 1.18 J/m², against a bar of 0.45 and 1.44 for predicting no change", "least_change_taken_as_resolved": "1.45 J/m²"}, "contact potential": {"bar": "missed, with an error in a change of 0.41 eV, against a bar of 0.30 and 0.82 for predicting no change", "least_change_taken_as_resolved": "0.45 eV"}}}, "warnings": ["Nothing tests how far the two crystals would react in time, or whether this interface could be grown. Other faces, endings or oxygen contents can give very different values."], "substrate": {"formula": "MoSi2", "space_group": "I4/mmm", "lattice_lengths_A": [3.198, 3.198, 7.817], "face": "(001)", "cells_in_the_ending": 1, "outer_planes_before_relaxing": "Si, Mo at 1.3 Å, Si at 2.6 Å", "on_the_relaxed_bare_face": "each element's outermost atom lies at a depth of 0.0 Å for Si and 1.2 Å for Mo", "bare_work_function_eV": 4.59}, "film": {"formula": "TaN", "space_group": "P-6m2", "lattice_lengths_A": [2.931, 2.931, 2.881], "face": "(10-10)", "cells_in_the_ending": 1, "outer_planes_before_relaxing": "N, Ta at 0.8 Å, N at 2.5 Å", "on_the_relaxed_bare_face": "each element's outermost atom lies at a depth of 0.0 Å for N and 0.6 Å for Ta", "note": "The lattice lengths are the unstrained crystal's, and the bare levels the strained film's.", "bare_work_function_eV": 5.52}, "fit": "5 cells of TaN(10-10) on 4 of MoSi₂(001), with [2-423] along [100], in 40.9 Å² and 86 atoms; the film is strained by −0.7% and −2.4% in the plane and +0.8% along its normal", "values": {"work_of_separation_J_per_m2": 1.88, "shortest_distance_across_A": 1.88, "contact_potential_eV": 0.93}, "standard_errors": {}, "definitions": {"work_of_separation_J_per_m2": "The energy to part the interface into two relaxed slabs, with the film still strained.", "shortest_distance_across_A": "The shortest distance between an atom of the substrate and one of the film.", "contact_potential_eV": "The film's work function less the substrate's, on the bare faces that join."}, "search": ["the learned potential PET-MAD, with D3's dispersion, relaxed 32 placings, and has a work of separation of 1.72 J/m² for this one", "MoSi₂ ends, before relaxing and in one cell of its face, in Si, Mo at 1.3 Å, Si at 2.6 Å", "TaN ends, before relaxing and in one cell of its face, in N, Ta at 0.8 Å, N at 2.5 Å"], "other_endings": [], "bonding": "shortest distance across 1.88 Å (N–Si, the film's atom first); contacts within 1.17 times their covalent radii and 0.7 Å of both atoms' shortest: N–Si 9.8 per nm² at 1.88–1.90 Å", "structure": {"cell_A": [[6.396, 0.0, 0.0], [0.0, 6.396, 0.0], [0.0, 0.0, 38.4]], "symbols": "Si Mo Si Si Mo Si Si Mo Si Si Mo Si Si Mo Si Si Mo Si Si Mo Si Si Mo Si Si Mo Si Si Mo Si Si Mo Si Si Mo Si Ta N Ta N Ta N Ta N Ta N Ta N Ta N Ta N Ta N Ta N Ta N Ta N Ta N Ta N Ta N Ta N Ta N Ta N Ta N Ta N Ta N Ta N Ta N Ta N Ta N", "substrate_atoms": 36, "positions_from_the_learned_potential_A": [[1.6, 1.6, 7.68], [6.4, 6.39, 8.92], [1.6, 1.6, 10.18], [3.2, 3.2, 11.48], [1.6, 1.6, 12.75], [6.4, 0.0, 14.05], [1.59, 1.63, 15.35], [6.39, 0.0, 16.56], [1.58, 1.33, 17.95], [1.6, 4.79, 7.68], [6.4, 3.2, 8.92], [1.6, 4.8, 10.18], [3.2, 0.0, 11.48], [1.6, 4.8, 12.75], [6.4, 3.2, 14.06], [1.57, 4.79, 15.35], [6.39, 3.2, 16.68], [1.87, 4.77, 17.95], [4.8, 1.6, 7.68], [3.2, 6.39, 8.92], [4.8, 1.6, 10.18], [6.4, 3.2, 11.48], [4.8, 1.6, 12.75], [3.2, 0.0, 14.04], [4.83, 1.6, 15.35], [3.2, 6.4, 16.57], [4.52, 1.62, 17.95], [4.8, 4.79, 7.68], [3.2, 3.2, 8.92], [4.8, 4.8, 10.18], [6.4, 0.0, 11.48], [4.8, 4.8, 12.75], [3.2, 3.2, 14.05], [4.8, 4.77, 15.35], [3.2, 3.2, 16.56], [4.82, 5.06, 17.95], [4.47, 3.83, 30.72], [5.11, 5.75, 29.85], [5.75, 4.47, 28.16], [6.39, 6.39, 27.3], [4.47, 3.83, 25.61], [5.11, 5.75, 24.75], [5.75, 4.47, 23.05], [6.39, 6.39, 22.2], [0.61, 5.1, 20.5], [5.09, 5.67, 19.7], [1.91, 2.56, 30.72], [2.55, 4.47, 29.85], [3.19, 3.19, 28.16], [3.83, 5.11, 27.3], [1.91, 2.55, 25.61], [2.55, 4.47, 24.75], [3.19, 3.19, 23.05], [3.82, 5.11, 22.19], [4.48, 3.81, 20.51], [2.47, 4.5, 19.7], [5.75, 1.28, 30.72], [6.39, 3.19, 29.85], [0.63, 1.91, 28.16], [1.27, 3.83, 27.3], [5.75, 1.28, 25.61], [6.39, 3.2, 24.75], [0.64, 1.91, 23.05], [1.27, 3.84, 22.22], [1.91, 2.58, 20.51], [6.39, 3.19, 19.82], [3.19, 6.39, 30.72], [3.83, 1.92, 29.85], [4.47, 0.63, 28.16], [5.11, 2.55, 27.3], [3.19, 6.39, 25.61], [3.83, 1.92, 24.75], [4.47, 0.63, 23.04], [5.11, 2.54, 22.22], [5.78, 1.28, 20.5], [3.91, 1.89, 19.7], [0.63, 5.11, 30.72], [1.27, 0.64, 29.85], [1.91, 5.75, 28.16], [2.55, 1.27, 27.3], [0.63, 5.11, 25.61], [1.27, 0.64, 24.75], [1.91, 5.76, 23.04], [2.56, 1.27, 22.19], [3.19, 6.39, 20.46], [1.3, 0.72, 19.7]], "relaxed_positions_A": [[1.6, 1.6, 7.68], [6.4, 6.39, 8.92], [1.6, 1.6, 10.18], [3.2, 3.2, 11.48], [1.6, 1.6, 12.75], [6.4, -0.0, 14.06], [1.6, 1.64, 15.36], [6.39, -0.0, 16.65], [1.62, 1.37, 17.93], [1.6, 4.79, 7.68], [6.4, 3.2, 8.92], [1.6, 4.8, 10.18], [3.2, 0.0, 11.48], [1.6, 4.8, 12.75], [6.4, 3.2, 14.06], [1.55, 4.79, 15.37], [6.4, 3.2, 16.71], [1.85, 4.81, 17.94], [4.8, 1.6, 7.68], [3.2, 6.39, 8.92], [4.8, 1.6, 10.18], [6.4, 3.2, 11.48], [4.8, 1.6, 12.75], [3.2, -0.0, 14.03], [4.84, 1.6, 15.37], [3.2, 6.39, 16.58], [4.54, 1.58, 17.94], [4.8, 4.79, 7.68], [3.2, 3.2, 8.92], [4.8, 4.8, 10.18], [6.4, 0.0, 11.48], [4.8, 4.8, 12.75], [3.2, 3.2, 14.05], [4.8, 4.75, 15.36], [3.2, 3.2, 16.63], [4.77, 5.02, 17.93], [4.48, 3.83, 30.69], [5.11, 5.75, 29.82], [5.75, 4.47, 28.13], [6.39, 6.39, 27.27], [4.47, 3.83, 25.58], [5.11, 5.75, 24.73], [5.75, 4.47, 23.03], [6.39, 6.39, 22.15], [0.61, 5.11, 20.47], [5.08, 5.66, 19.69], [1.92, 2.55, 30.69], [2.56, 4.47, 29.82], [3.19, 3.19, 28.13], [3.83, 5.11, 27.27], [1.91, 2.55, 25.58], [2.56, 4.47, 24.73], [3.19, 3.19, 23.02], [3.83, 5.11, 22.15], [4.48, 3.81, 20.47], [2.47, 4.51, 19.69], [5.75, 1.27, 30.69], [6.39, 3.19, 29.82], [0.63, 1.91, 28.13], [1.27, 3.83, 27.27], [5.75, 1.27, 25.58], [6.39, 3.19, 24.73], [0.64, 1.92, 23.03], [1.28, 3.84, 22.18], [1.91, 2.58, 20.47], [6.39, 3.19, 19.82], [3.2, 6.39, 30.69], [3.84, 1.91, 29.82], [4.47, 0.63, 28.13], [5.11, 2.55, 27.27], [3.19, 6.39, 25.58], [3.83, 1.91, 24.73], [4.47, 0.63, 23.02], [5.11, 2.54, 22.18], [5.78, 1.28, 20.47], [3.92, 1.88, 19.69], [0.64, 5.11, 30.69], [1.28, 0.63, 29.82], [1.91, 5.75, 28.13], [2.55, 1.27, 27.27], [0.63, 5.11, 25.58], [1.28, 0.64, 24.73], [1.92, 5.76, 23.02], [2.56, 1.27, 22.15], [3.19, 6.39, 20.43], [1.31, 0.73, 19.69]], "largest_force_eV_per_A": 0.066}, "run_times": ["structure search with the learned potential PET-MAD and D3 (86 atoms): 125 s on 16 vCPUs (AMD EPYC).", "r²SCAN+rVV10 relaxation of a slab in our DFT code, 3 runs (36 to 86 atoms): 61 to 433 s each on 16 vCPUs (Intel Xeon).", "r²SCAN+rVV10 single point of a slab in our DFT code, 3 runs (36 to 86 atoms): 41 to 334 s each on 16 vCPUs (Intel Xeon)."]}